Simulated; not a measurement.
{"fragment": "H", "formula": "H", "covered_by": "C2H5*, 5 in the cell, or 4.9 a nm²", "face": "Ru(0001)", "about": "Part of a network of reactions for the thermal atomic layer deposition of Ru on itself. The slab was cut from the crystal at rev-vdW-DF2's lattice (a = 2.711, c = 4.276 Å), and is 6.4 Å thick, with its lowest 50% of atoms held. In rev-vdW-DF2's tests of this slab with Cl, CO and an adatom, a finer k-mesh than the energies' moved an energy of adsorption by up to 0.01 eV (0.5%), a wider cell (where the site was the same) by 0.01 eV (0.6%), and more held layers by 0.07 eV (3.3%), where the percentages are of those energies' mean size.", "method": "Plane-wave PAW DFT in our DFT code. rev-vdW-DF2 made the structures and vibrations, from starts that learned potentials proposed, and r²SCAN+rVV10, optB88-vdW and RPBE are single points on those structures. optB88-vdW is close kin to rev-vdW-DF2, so their agreement shows little. RPBE has no dispersion, so it binds large fragments too weakly, to the slab and to each other. A star marks what is adsorbed. Energies are electronic, with no zero-point energy unless they say so. PET-MAD ran with D3 dispersion. The slab is Ru64, with its lowest 32 atoms held, in a cell of 1.02 nm² by 22.5 Å, with a dipole correction. Its k-mesh is 2×2 shifted for structures and 3×3 shifted for energies, which are extrapolated from a Gaussian smearing of 0.2 eV. Each energy had a search for lower electronic states. rev-vdW-DF2's also tested for a magnet, and the other methods have spin only where it found one. In a bond or a structure the slab's atoms are marked (s) and the layer's (l), and z is from the slab's highest atom under the layer alone. Atoms count as bonded within 1.22 times the sum of their covalent radii plus 0.1 Å, and hollows of different stacking aren't told apart. Wavenumbers are with the slab held still, so by the reduced mass the stretch of a bond to one of its atoms is too low, by up to about half where that atom is much the lighter. The layer is held still too, so the stretch of a heavy atom's bond to one of its light atoms can be several times too low. The layer's copies are spectators, and whatever the equation names is added to them. Every structure has that same count, which stay whole on the slab but are arranged anew, and its energy is taken against the layer alone, as its own search arranged it, which needn't be the lowest way. What is added can squeeze the spectators into the rest of a small cell, which can cost more than on a wide face at this coverage. Only a metal atom that is added, bare or in a complex, may bond to spectators, and not if one of its ligands is their like. Any other bond to one counts as another species, and so as another step. Whether such a layer would form, or last at a process's temperature, isn't tested here.", "the_layer_alone_in_rev-vdW-DF2": {"copies_by_their_bonds": {"C to 3 Ru; H to 1 Ru": 2, "C to 2 Ru": 1, "C to 3 Ru; H to 1 Ru (×2)": 1, "C to 1 Ru": 1}}, "known_errors": ["Against 9 binding energies of H, O and small molecules on Ru, Rh and Ir, derived from measurements, the mean absolute error was 0.33 eV (29% of the mean size) in rev-vdW-DF2, 0.49 (43%) in r²SCAN+rVV10, 0.33 (29%) in optB88-vdW and 0.29 (25%) in RPBE. In rev-vdW-DF2, all of them were too strong. RPBE's error is mostly that of NH₃ and two alkanes, which it binds too weakly or not at all. In rev-vdW-DF2, 7 differences between them of over 0.2 eV (0.61 on average) were 25% off, and 100% had the right sign. So rev-vdW-DF2 missed our pass mark (0.2 eV and 25%, with differences under 50% off and 85% right in sign). Trends between faces are barely tested. No measured case had a halogen, a precursor or a large ligand, or was on Mo or a compound.", "That check is of clean faces. Among spectators only two values were checked, water's binding among O on Ru and CO's barrier to burning among O on Rh (with 0.44 of a layer, against the measured 0.5), and the mean absolute error was 0.18 eV (20% of the mean size) in rev-vdW-DF2, 0.33 (37%) in r²SCAN+rVV10, 0.18 (21%) in optB88-vdW and 0.27 (30%) in RPBE. These are too few for a pass.", "A lower arrangement may exist. A fragment that is no step's reactant has seldom had such a start.", "Of 161 random states and tops on covered faces, a search twice as long from another seed found one lower by over 0.1 eV for 29 (18%), by 1.12 eV at most, and only a higher one for 25. It found one for 1 of the 2 that had none.", "In 14 random cases with no spin in the narrower cells, VASP's r²SCAN+rVV10 gave the saddles' heights over their two ends within 0.008 eV of this program's on average (1.0% of their mean size), and 0.04 eV at worst."], "search": "The learned potential PET-MAD relaxed 72 starts, and then 32 changes to the lowest. Some were set aside, as a spectator broke up (7 starts); a spectator rose out of contact with the slab (3 starts). Another learned potential relaxed the lowest again. DFT relaxed 5 of the proposed structures.", "reaction": "0.5 H2(g) → H*", "its_energy_eV": {"covered": {"rev-vdW-DF2": -0.5, "r²SCAN+rVV10": -0.6, "optB88-vdW": -0.46, "RPBE": -0.37, "range": "0.23 eV, 48% of their mean size (0.14 eV without RPBE)", "signs": "agree"}, "clean": {"rev-vdW-DF2": -0.62, "r²SCAN+rVV10": -0.73, "optB88-vdW": -0.56, "RPBE": -0.47}}, "rise_from_the_clean_face_eV": {"rev-vdW-DF2": 0.12, "r²SCAN+rVV10": 0.13, "optB88-vdW": 0.09, "RPBE": 0.1, "range": "0.04 eV, 36% of their mean size (0.04 eV without RPBE)", "signs": "agree"}, "in_rev-vdW-DF2": {"bonded": "H to 3 Ru", "bonded_on_the_clean_face": "H to 3 Ru", "bonds_to_the_slab_Å": {"H1–Ru(s)": [1.88, 1.88, 1.88]}, "bader_charge_e": -0.26, "work_function_eV": {"the_layer_alone": 3.69, "with_it": 3.73}, "wavenumbers_cm-1": "922 934 1106", "to_the_nearest_spectators_Å": ["H1–C(l) 2.77", "H1–C(l) 2.78", "H1–C(l) 2.79"], "structure_Å": "H1 0.00 0.00 0.92; Ru(s) -1.39 0.88 0.01; Ru(s) -0.05 -1.65 0.01; Ru(s) 1.45 0.77 0.01; C(l) -1.48 2.21 1.72; C(l) 2.66 0.16 1.70; C(l) -1.13 -2.41 1.74"}, "run_times": ["a search for a fragment's layers with the learned potential PET-MAD (141 atoms): 2,943 s on 16 vCPUs (AMD EPYC).", "anneals by molecular dynamics, and relaxations with a learned potential, and not DFT (99 atoms): 108 s on one shared H100.", "relaxations with a learned potential, and not DFT, 2 runs (99 to 100 atoms): 2 to 4 s each on one shared H100.", "rev-vdW-DF2 relaxation of a slab in our DFT code, 10 runs (99 to 100 atoms): 77 to 336 s each on 16 vCPUs (AMD EPYC, Intel Xeon).", "rev-vdW-DF2 single point on a slab in our DFT code, with a search for lower electronic states, 4 runs (99 to 100 atoms): 37 to 542 s each on 16 vCPUs (AMD EPYC, Intel Xeon).", "a search for a fragment's poses with the learned potential PET-MAD (65 atoms): 41 s on 16 vCPUs (AMD EPYC).", "a search for a fragment's poses among spectators with the learned potential PET-MAD (100 atoms): 306 s on 16 vCPUs (AMD EPYC).", "r²SCAN+rVV10 single point on a slab in our DFT code, with a search for lower electronic states, 2 runs (99 to 100 atoms): 126 to 357 s each on 16 vCPUs (AMD EPYC, Intel Xeon).", "optB88-vdW single point on a slab in our DFT code, with a search for lower electronic states, 2 runs (99 to 100 atoms): 63 to 96 s each on 16 vCPUs (AMD EPYC, Intel Xeon).", "RPBE single point on a slab in our DFT code, with a search for lower electronic states, 2 runs (99 to 100 atoms): 62 to 74 s each on 16 vCPUs (Intel Xeon).", "rev-vdW-DF2 force constants of an adsorbate by finite differences in our DFT code (100 atoms): 167 s on 16 vCPUs (Intel Xeon)."]}